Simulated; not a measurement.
{"formula": "Ca6SnO8", "space_group": "Fm-3m", "property": "point defect", "of": {"defect": "O vacancy", "site": ["O", "24e", 0.2208, 0, 0]}, "method": {"name": "HSE06 supercell at one k-point, with the atoms held where r²SCAN left them after a search in PBEsol, and corrected for its size", "program": "VASP 6.6.1, with our DFT code for the band gap and the permittivities, and pydefect 0.10.1 for the correction", "known_error": "Seven anion vacancies' levels were 0.5 eV from measured ones on average."}, "notes": ["Charges from +2 to 0 were calculated, in a supercell of 60 atoms whose images lie 9.5 Å apart. There, at one mean-value k-point, away from Γ, VASP relaxed seven defect structures with PBEsol, and then, with r²SCAN, the best at each charge that the defect held. A relaxation stops, often at its first step in the second functional, once it is predicted to gain under 4 meV more in the first or 8 meV in the second, and that gain is counted. One that runs out of steps may have up to 50 meV left. The size correction (after Kumagai and Oba) uses a static permittivity of 11.1. Of two sites it is on the one that is lowest at a charge of +2, by 1.18 eV in PBEsol. Its other charges were started only there, and on another site its levels may differ.", "VASP then ran HSE06 on three of the defect's structures and on the perfect cell, with the atoms held. Those are the states that were stable in r²SCAN or might become so, and the hybrid hasn't tested any other charge. The valence-band top is the perfect cell's highest level, moved by r²SCAN's step from its k-point to the true top, and the gap of 4.9 eV is HSE06's by our DFT code. These values leave out spin–orbit coupling, which hardly changes the ground state's gap.", "The remaining notes are on the crystal's structure and ground state.", "The gap in r²SCAN is typically 20 to 30% too narrow, by our tests."], "caution": "Some of these results are doubtful; see the notes after them.", "structure": {"cell": {"a": 9.521}, "sites": [["Ca", "24d", 0, 0.25, 0.25], ["Sn", "4a", 0, 0, 0], ["O", "8c", 0.25, 0.25, 0.25], ["O", "24e", 0.2208, 0, 0]], "relaxed_in": "r²SCAN", "starting_structure": "a calculated one, made by putting other elements into a structure from the Materials Project or the Crystallography Open Database and relaxing it with the learned potential PET-OMat"}, "values": {"host_band_gap_eV": 4.9, "stable_charges": [2, 1, 0], "further_charges_may_be_stable": true, "transition_levels": [{"charges": "+2/+1", "above_valence_band_eV": 2.59, "below_conduction_band_eV": 2.32}, {"charges": "+1/0", "above_valence_band_eV": 2.96, "below_conduction_band_eV": 1.95}]}, "ground_state": {"method": "r²SCAN", "program": "our DFT code", "energy_above_hull_meV_per_atom": 14, "magnetic_order": "none"}, "notes_on_the_results": {"notes": ["As the Fermi level rises through the gap, the defect's charge goes from +2 to +1, then 0. (+2/+1) lies 2.59 eV above the valence-band top and 2.32 eV below the conduction-band bottom. (+1/0) lies 2.96 eV above the valence-band top and 1.95 eV below the conduction-band bottom. No negative state was found to be stable in the gap.", "Counting from the valence-band top, the study from r²SCAN's energies, in the same gap, has (+2/+1) at 2.46 eV; (+1/0) at 2.92 eV.", "At a charge of +2, its nearest Sn (at first 2.10 Å away) moves about 0.25 Å outwards, and its 4 nearest Ca (at first 2.40 Å away) move about 0.2 Å outwards. At a charge of +1, with one unpaired electron and 79% of the atoms' spin on one Sn and four O, its nearest Sn (at first 2.10 Å away) moves about 0.05 Å outwards, and its 4 nearest Ca (at first 2.40 Å away) move about 0.1 Å outwards. At a charge of 0, its nearest Sn (at first 2.10 Å away) moves about 0.2 Å inwards, and its 4 nearest Ca (at first 2.40 Å away) move about 0.1 Å outwards.", "No run was made at a negative charge, since the search stops where PBEsol shows no level of the defect's own for more electrons, so such a state isn't ruled out.", "HSE06 often makes so wide a gap too narrow, by a few tenths of an eV or, in the widest, by over 2 eV, so levels may lie further from one edge or both than is given, and one just inside the true gap may be missed."]}, "run_times": {"this_property": ["Our DFT code, r²SCAN single point (15 atoms, 4×4×4 k-mesh): 5 s on 4 vCPUs (Intel Xeon).", "Our DFT code, HSE06 single point with band energies (15 atoms, 3×3×3 k-mesh, bands at 1 k-point): 18 s on 16 vCPUs (AMD EPYC).", "Our DFT code, r²SCAN single point with band energies (15 atoms, 5×5×5 k-mesh, bands at 4 k-points): 10 s on 4 vCPUs (AMD EPYC).", "Our DFT code, r²SCAN DFPT Γ-point phonons, permittivity and Born charges with their ground state (15 atoms, 4×4×4 k-mesh, further k-points of its own for the field's response): 35 s on 16 vCPUs (Intel Xeon).", "pydefect, finite-size charge corrections, 9 runs: 2 to 3 s each on 4 vCPUs, summing to 21 s.", "Its runs, timed or not, include those on the perfect crystal, and the semilocal search for the defect's structures."]}}